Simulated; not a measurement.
{"formula": "Na2HgGaF8", "space_group": "Cmmm", "property": "effective masses", "method": {"name": "r²SCAN without spin–orbit coupling or phonons, as the bare bands' conductivity masses, averaged over each edge's carriers at 300 K", "program": "The DFT code and BoltzTraP2 26.3.1"}, "notes": ["A carrier's mass is the harmonic mean over directions.", "The distance to the next band is the least at one k-point, among the states within 0.1 eV of the edge.", "Spin–orbit coupling on its heavy atoms can change the masses markedly.", "The moments are held in their order, which a real crystal may have lost at 300 K. Another order, even of nearly the same energy, can halve or double a heavy mass.", "Values are capped at 50 mₑ. A heavier mass is only rough, and the interpolation's noise can make it far too light.", "The remaining notes are on the crystal's structure and ground state.", "r²SCAN can choose the wrong magnetic order, or give one to a crystal that really has none."], "caution": "Some of these results are doubtful; see the notes after them.", "values": {"electron_mass_mₑ": 28, "electron_masses_by_direction_mₑ": {"along a": 17, "along c": 22, "along b": "over 50"}, "electron_density_of_states_mass_mₑ": 19, "effective_density_of_conduction_states_at_300_K_per_cm3": 2.1e+21, "distance_to_the_next_conduction_band_of_its_spin_eV": 3.91, "hole_mass_mₑ": 14, "hole_masses_by_direction_mₑ": {"along a": 6.8, "along c": 20, "along b": "over 50"}, "hole_density_of_states_mass_mₑ": 22, "effective_density_of_valence_states_at_300_K_per_cm3": 2.6e+21, "distance_to_the_next_valence_band_of_its_spin_eV": 0.0}, "structure": {"cell": {"a": 6.845, "b": 7.147, "c": 6.677}, "sites": [["Na", "4k", 0, 0, 0.2692], ["Hg", "2b", 0.5, 0, 0], ["Ga", "2c", 0.5, 0, 0.5], ["F", "4g", 0.2054, 0, 0], ["F", "4h", 0.232, 0, 0.5], ["F", "8n", 0, 0.3189, 0.2828]], "relaxed_in": "r²SCAN", "starting_structure": "a calculated one from the Alexandria database"}, "ground_state": {"method": "r²SCAN", "program": "dft", "energy_above_hull_meV_per_atom": 37, "magnetic_order": "antiferromagnetic"}, "notes_on_the_results": {"notes": ["Electrons: 17.1 mₑ along a, 21.6 along c and 240 along b, with a harmonic mean of 27.5. Their density-of-states mass, with all bands and valleys, is 19.1 mₑ. At the edge's own wavevector, the next band of its spin lies 4.69 eV higher. Among the states within 0.1 eV of the edge, that vertical distance falls to about 3.91 eV.", "Holes: 6.77 mₑ along a, 19.5 along c and 51 along b, with a harmonic mean of 13.7. Their density-of-states mass, with all bands and valleys, is 21.8 mₑ. At the edge's own wavevector, the next band of its spin lies 0.08 eV lower. Among the states within 0.1 eV of the edge, that vertical distance falls to zero.", "The gap of these bands, 0.78 eV, is well under HSE06's, 1.90, so their edges may be other states than the real ones, or have other shapes.", "The magnetic cell is twice as large as the crystal's primitive cell. That folds the bands, so the next band can be the same one, brought from another wavevector.", "The remaining notes are on the crystal's structure and ground state.", "At its size, the gap in r²SCAN is typically 20 to 40% too narrow, by our tests, and can be under half the real one."], "on_the_method": {"known_error": "We have no test on magnets or on bands as narrow as its electrons' and holes', whose masses depend strongly on the functional, and whose real carriers often hop as small polarons."}}, "run_times": {"this_property": ["r²SCAN single point with band energies, 5 runs (24 atoms, 128 k-points, spin-polarised): from 26 s (bands at 2 k-points) to 77 s (bands at 320 k-points) on 16 vCPUs (Intel Xeon), summing to 4.4 min.", "BoltzTraP2, band interpolation and Boltzmann transport (24 atoms, 18 bands, 310 irreducible k-points): 9 s on 4 vCPUs (AMD EPYC).", "Together these used 71 vCPU-minutes."]}}